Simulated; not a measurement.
{"subject": "A step of wet etching: the Si–O bond of SiH₂(OSiH₃)–OSiH₃, attacked in water by HF with H₃O⁺, with 3 further water molecules", "context": "The cluster is a free molecule that stands for one site of hydrogen silsesquioxane, with no lattice to hold it. The etchant is met in acidified HF. Clusters and etchants are crossed systematically, so this needn't be a workable etch, and one step's rate isn't a film's etch rate.", "cluster_smiles": "[SiH3]O[SiH2:1][O:2][SiH3]", "etchant_smiles": "[FH:3].[OH3+]", "numbered_atoms": "1 is the centre, 2 leaves it, and 3 or an atom like it attacks. Protons on N, O, S and halogens are free to move, so the names are of the starting forms.", "total_charge": 1, "method": {"search": "A learned potential (OrbMol-v2), with a correction for the solvent that we fitted to DFT, searched at random for the complexes, intermediates and saddles, with protons passing directly or by way of the other molecules. It kept only paths on which the named etchant breaks the named bond, though a water may bind the centre too, and which leave the cluster's other bonds whole. So an attack by another of the molecules, on another bond or on a capping group may be faster. Most of that search ran on a quicker network that we taught to copy the potential, which then refined the lowest. All structures are closed shells, so no path by way of radicals, or of the solid's own electrons and holes, was searched.", "structures_and_vibrations": "B3LYP-D4 in PySCF, in a C-PCM continuum of water with SMD's radii (but at least 2 Å for metals), then converged the lowest candidates, followed each saddle downhill to both its ends by relaxations in short steps, and gave the vibrations, by differences of its forces. Its basis is def2-SVP on H to F, and def2-TZVP on heavier atoms without the main groups' f functions, with diffuse functions on N, chalcogens and halogens. Every structure, vibration and energy here is from DFT or beyond. ", "energies": "Final energies are single points by PySCF, in the def2-TZVPD basis with density fitting, in SMD's continuum of water at 25 °C, with SMD18's radii for Br and I and at least 2 Å for each metal. Elements past Kr have def2's scalar-relativistic core potentials, and there is no other relativity, no spin–orbit coupling and no counterpoise correction. The second continuum is C-PCM, with 1.2 times the van der Waals radii (1.32 Å for H, and at least 2.4 Å for metals) and no surface tensions. The values in a vacuum are on the same structures. There most ions with two or more negative charges don't bind their last electrons, which only the basis holds in. CCSD(T) is a composite estimate of its basis limit in a vacuum, with ωB97M-V's solvation energy added: Hartree–Fock in quadruple zeta, MP2's correlation extrapolated from triple and quadruple zeta (both by PySCF), and Psi4's DLPNO-CCSD(T) less its local MP2 in triple zeta, with its normal cut-offs, but for a tight one on pairs and looser ones on triples. The bases are jun-cc-pV(n+d)Z for H, B to F and Al to Cl, cc-pwCVnZ for the d block, and aug-cc-pwCVnZ less its highest diffuse shell for the heavier p block, with core potentials from Cu on. The d block's outer cores and the heavier p block's d shells are correlated, and other cores are frozen. On 14 small reactions of ours, the local approximation was 0.014 eV (0.6% of their mean size) from canonical CCSD(T) on average, and at most 0.04 eV (3%), and bound every complex a little too weakly.", "charges_and_bond_orders": "Charges, Wiberg's bond orders (both in intrinsic atomic orbitals) and frontier levels are ωB97M-V's in SMD. Atoms are numbered by their lines in that point's own structure, and angles are in degrees.", "free_energies": "A free energy adds to each method's energy the zero-point and thermal terms of a rigid rotor and harmonic oscillator, with Grimme's free-rotor entropy for soft modes, at 1 mol/L. Each state is the lowest arrangement that was found for it, with no symmetry number or entropy of conformers, so values are for one bond. Changes of conformer and of hydrogen bonds, the moves of protons away from an intermediate's centre or within the reactants' and products' complexes, and a metal's uptake of water are all taken to be fast.", "barriers_and_rates": "The barrier is the largest rise in free energy along the path, from the separate reactants, their complex, or any intermediate that is reached before that rise's top. B3LYP-D4, with estimated thermal terms, judges which minima off the path are so reached. But where such a minimum seemed deep enough to raise the barrier, and its way in lay within about 30 kJ/mol of that top, ωB97M-V at 25 °C settles it for all methods. Every method's barrier is along the path that is lowest by ωB97M-V, which needn't be its own lowest. Rates are Eyring's, with no tunnelling or recrossing. The continuum is that of pure water at 25 °C at every temperature, which is a rough stand-in for a hot or concentrated bath, and its own entropy is counted in the energy. Bringing molecules together costs a gas's entropy here, so a barrier from the separate reactants probably grows too fast with temperature, by roughly 15 kJ/mol in 100 K, and these rates give no reliable activation energy."}, "known_errors": "These calculations missed their check against measurements, in every method. On 31 measured rates of molecules in water, ωB97M-V's barriers are 13 kJ/mol (17%) off on average, which is over a hundredfold in rate. It orders 49 of 53 clearly different pairs of molecules' rates rightly, but its differences are about as far off as the measured ones are large. Against 19 etch rates of Si, Ge and their compounds, each taken as one site's barrier, it's 27 kJ/mol (30%) off, and orders only 16 of 21 clear pairs rightly, so it doesn't predict selectivities. Its 22 activation energies are 30 kJ/mol (51%) too low on average. No molecule tested an oxidation, fluoride's attack on Si, or any bond of Si or Ge but Si–O, and nothing tested HfO₂, ZrO₂, a low-k film or any III–V compound but AlN. For Si–O bonds, ωB97M-V's barriers are 13 kJ/mol (19%) too high on average for four methylsiloxanes with H₃O⁺ and OH⁻, but 30 (30%) too low against six etch rates of silica. In our own tests, three new searches in place of the one, with an earlier and less thorough way of following them up, moved 102 barriers by 4 kJ/mol (6%) on average, 13 of them by over 10, and by at most 26. Converging and vibrating the structures again in a triple-zeta basis on every atom moved 21 smaller cases' barriers by 1.2 kJ/mol (1.4%) on average, and by at most 4. The forces leave out the grid's response. Adding it, on a finer grid, moved 34 structures' free energies by 0.3 kJ/mol on average (0.4% of a typical barrier), and by at most 3.", "separate_reactants": {"about": "The zero of every level is the cluster alone at 1 mol/L, and the etchant together with its waters at 1 mol/L, each in the continuum. That leaves out the coming together of HF and H₃O⁺ from a dilute bath, whose free energy is +21 kJ/mol by ωB97M-V at 1 mol/L, from three waters round each.", "cluster": {"centre": "Si3", "centre's_charge": 1.41, "centre's_neighbours": [{"atoms": "Si3–O4", "group": "O(Si), which leaves", "length_ang": 1.635, "bond_order": 0.73, "charge": -1.02, "hydrogen_bonds_accepted": 0}, {"atoms": "Si3–O2", "group": "O(Si)", "length_ang": 1.636, "bond_order": 0.73, "charge": -1.02, "hydrogen_bonds_accepted": 0, "angle_from_the_leaving_atom": 110}, {"atoms": "Si3–H9", "group": "H", "length_ang": 1.476, "bond_order": 0.88, "charge": -0.2, "angle_from_the_leaving_atom": 108}, {"atoms": "Si3–H10", "group": "H", "length_ang": 1.477, "bond_order": 0.87, "charge": -0.2, "angle_from_the_leaving_atom": 110}], "highest_filled_eV": -10.707, "lowest_empty_eV": 0.926}, "etchant_with_its_waters": {"molecules": "HF + H₃O⁺ + 3 H₂O", "highest_filled_eV": -12.274, "imaginary_modes_counted_as_real_per_cm": ["30i"]}}, "mechanism": "associative: the centre takes a new group, and the bond breaks afterwards", "lowest_path_found": [{"point": "the reactants' complex", "molecules": "Si₃H₈O₂ + HF + H₃O⁺ + 3 H₂O", "free_energy_at_25_C_kJ_per_mol": {"ωB97M-V": 39.1, "PBE0-D3(BJ)": 35.2, "r²SCAN-D4": 37.5, "LC-ωPBE-D3(BJ)": 38.9, "ωB97M-V in C-PCM": 40.9}, "energy_without_thermal_terms_by_ωB97M-V_kJ_per_mol": -25.6, "centre": "Si3", "centre's_charge": 1.37, "centre's_neighbours": [{"atoms": "Si3–O4", "group": "O(Si), which leaves", "length_ang": 1.645, "bond_order": 0.73, "charge": -1.0, "hydrogen_bonds_accepted": 1}, {"atoms": "Si3–O2", "group": "O(Si)", "length_ang": 1.657, "bond_order": 0.7, "charge": -1.0, "hydrogen_bonds_accepted": 1, "angle_from_the_leaving_atom": 108}, {"atoms": "Si3–H14", "group": "H", "length_ang": 1.47, "bond_order": 0.9, "charge": -0.17, "angle_from_the_leaving_atom": 107}, {"atoms": "Si3–H15", "group": "H", "length_ang": 1.476, "bond_order": 0.88, "charge": -0.17, "angle_from_the_leaving_atom": 110}]}, {"point": "saddle 1", "what": "Between the two ends of its descents, Si3–F6 forms, H21 moves from O8 to O7 and H23 moves from F6 to O10.", "unstable_mode_per_cm": "224i", "that_mode_mostly_changes": ["F6–H23", "Si3–F6", "O10–H23"], "free_energy_at_25_C_kJ_per_mol": {"ωB97M-V": 65.6, "PBE0-D3(BJ)": 65.1, "r²SCAN-D4": 62.9, "LC-ωPBE-D3(BJ)": 66.4, "ωB97M-V in C-PCM": 75.1}, "energy_without_thermal_terms_by_ωB97M-V_kJ_per_mol": -2.3, "centre": "Si3", "centre's_charge": 1.34, "centre's_neighbours": [{"atoms": "Si3–O4", "group": "O(Si), which leaves", "length_ang": 1.738, "bond_order": 0.57, "charge": -1.0, "hydrogen_bonds_accepted": 1}, {"atoms": "Si3–O2", "group": "O(Si)", "length_ang": 1.668, "bond_order": 0.69, "charge": -1.0, "hydrogen_bonds_accepted": 1, "angle_from_the_leaving_atom": 98}, {"atoms": "Si3–F6", "group": "F", "length_ang": 2.122, "bond_order": 0.24, "charge": -0.58, "hydrogen_bonds_accepted": 1, "angle_from_the_leaving_atom": 176}, {"atoms": "Si3–H14", "group": "H", "length_ang": 1.472, "bond_order": 0.87, "charge": -0.18, "angle_from_the_leaving_atom": 98}, {"atoms": "Si3–H15", "group": "H", "length_ang": 1.467, "bond_order": 0.89, "charge": -0.18, "angle_from_the_leaving_atom": 98}], "other_changing_bonds": [{"atoms": "F6–H23", "length_ang": 1.197, "bond_order": 0.36}, {"atoms": "O7–H21", "length_ang": 1.097, "bond_order": 0.54}, {"atoms": "O8–H21", "length_ang": 1.359, "bond_order": 0.29}, {"atoms": "O10–H23", "length_ang": 1.157, "bond_order": 0.47}]}, {"point": "intermediate 1", "what": "an adduct", "molecules": "Si₃H₈O₂F⁻ + 2 H₃O⁺ + 2 H₂O", "free_energy_at_25_C_kJ_per_mol": {"ωB97M-V": 58.3, "PBE0-D3(BJ)": 59.2, "r²SCAN-D4": 54.2, "LC-ωPBE-D3(BJ)": 60.3, "ωB97M-V in C-PCM": 69.0}, "energy_without_thermal_terms_by_ωB97M-V_kJ_per_mol": -14.2, "centre": "Si3", "centre's_charge": 1.35, "centre's_neighbours": [{"atoms": "Si3–O4", "group": "O(Si), which leaves", "length_ang": 1.823, "bond_order": 0.49, "charge": -0.96, "hydrogen_bonds_accepted": 1}, {"atoms": "Si3–O2", "group": "O(Si)", "length_ang": 1.685, "bond_order": 0.66, "charge": -1.0, "hydrogen_bonds_accepted": 1, "angle_from_the_leaving_atom": 93}, {"atoms": "Si3–F6", "group": "F", "length_ang": 1.823, "bond_order": 0.39, "charge": -0.6, "hydrogen_bonds_accepted": 1, "angle_from_the_leaving_atom": 177}, {"atoms": "Si3–H14", "group": "H", "length_ang": 1.478, "bond_order": 0.86, "charge": -0.2, "angle_from_the_leaving_atom": 92}, {"atoms": "Si3–H15", "group": "H", "length_ang": 1.475, "bond_order": 0.87, "charge": -0.2, "angle_from_the_leaving_atom": 90}]}, {"point": "saddle 2", "what": "Between the two ends of its descents, H25 moves from O8 to O9 and H28 moves from O10 to O2.", "unstable_mode_per_cm": "164i", "that_mode_mostly_changes": ["O2–H28", "O10–H28"], "free_energy_at_25_C_kJ_per_mol": {"ωB97M-V": 56.8, "PBE0-D3(BJ)": 57.5, "r²SCAN-D4": 52.4, "LC-ωPBE-D3(BJ)": 58.6, "ωB97M-V in C-PCM": 66.5}, "energy_without_thermal_terms_by_ωB97M-V_kJ_per_mol": -13.0, "note": "By ωB97M-V, with the thermal terms, it lies under a neighbouring minimum, and so is no barrier from that side.", "centre": "Si3", "centre's_charge": 1.35, "centre's_neighbours": [{"atoms": "Si3–O4", "group": "O(Si), which leaves", "length_ang": 1.684, "bond_order": 0.66, "charge": -1.0, "hydrogen_bonds_accepted": 1}, {"atoms": "Si3–O2", "group": "O(Si)", "length_ang": 1.837, "bond_order": 0.47, "charge": -0.95, "hydrogen_bonds_accepted": 1, "angle_from_the_leaving_atom": 92}, {"atoms": "Si3–F6", "group": "F", "length_ang": 1.812, "bond_order": 0.4, "charge": -0.6, "hydrogen_bonds_accepted": 1, "angle_from_the_leaving_atom": 91}, {"atoms": "Si3–H14", "group": "H", "length_ang": 1.478, "bond_order": 0.86, "charge": -0.2, "angle_from_the_leaving_atom": 117}, {"atoms": "Si3–H15", "group": "H", "length_ang": 1.474, "bond_order": 0.87, "charge": -0.2, "angle_from_the_leaving_atom": 116}], "other_changing_bonds": [{"atoms": "O2–H28", "length_ang": 1.32, "bond_order": 0.32}, {"atoms": "O8–H25", "length_ang": 1.093, "bond_order": 0.54}, {"atoms": "O9–H25", "length_ang": 1.367, "bond_order": 0.29}, {"atoms": "O10–H28", "length_ang": 1.123, "bond_order": 0.51}]}, {"point": "intermediate 2", "what": "an adduct", "molecules": "Si₃H₉O₂F + H₃O⁺ + 3 H₂O", "free_energy_at_25_C_kJ_per_mol": {"ωB97M-V": 35.5, "PBE0-D3(BJ)": 42.4, "r²SCAN-D4": 43.8, "LC-ωPBE-D3(BJ)": 42.0, "ωB97M-V in C-PCM": 39.7}, "energy_without_thermal_terms_by_ωB97M-V_kJ_per_mol": -34.6, "centre": "Si3", "centre's_charge": 1.4, "centre's_neighbours": [{"atoms": "Si3–O4", "group": "O(Si), which leaves", "length_ang": 1.66, "bond_order": 0.7, "charge": -0.99, "hydrogen_bonds_accepted": 1}, {"atoms": "Si3–O2", "group": "OH(Si)", "length_ang": 2.396, "bond_order": 0.17, "charge": -0.88, "hydrogen_bonds_accepted": 0, "angle_from_the_leaving_atom": 82}, {"atoms": "Si3–F6", "group": "F", "length_ang": 1.659, "bond_order": 0.56, "charge": -0.6, "hydrogen_bonds_accepted": 1, "angle_from_the_leaving_atom": 100}, {"atoms": "Si3–H14", "group": "H", "length_ang": 1.465, "bond_order": 0.89, "charge": -0.18, "angle_from_the_leaving_atom": 114}, {"atoms": "Si3–H15", "group": "H", "length_ang": 1.465, "bond_order": 0.89, "charge": -0.17, "angle_from_the_leaving_atom": 115}]}, {"point": "saddle 3", "what": "Between the two ends of its descents, Si3–O4 breaks, H23 moves from O8 to O4, H26 moves from O10 to O7 and H28 moves from O2 to O10.", "unstable_mode_per_cm": "568i", "that_mode_mostly_changes": ["O2–H28", "O10–H28"], "free_energy_at_25_C_kJ_per_mol": {"ωB97M-V": 63.2, "PBE0-D3(BJ)": 62.2, "r²SCAN-D4": 57.8, "LC-ωPBE-D3(BJ)": 65.7, "ωB97M-V in C-PCM": 68.8}, "energy_without_thermal_terms_by_ωB97M-V_kJ_per_mol": -0.6, "centre": "Si3", "centre's_charge": 1.38, "centre's_neighbours": [{"atoms": "Si3–O4", "group": "O(Si), which leaves", "length_ang": 1.802, "bond_order": 0.51, "charge": -0.97, "hydrogen_bonds_accepted": 1}, {"atoms": "Si3–O2", "group": "O(Si)", "length_ang": 1.871, "bond_order": 0.45, "charge": -0.92, "hydrogen_bonds_accepted": 1, "angle_from_the_leaving_atom": 180}, {"atoms": "Si3–F6", "group": "F", "length_ang": 1.655, "bond_order": 0.57, "charge": -0.59, "hydrogen_bonds_accepted": 1, "angle_from_the_leaving_atom": 91}, {"atoms": "Si3–H14", "group": "H", "length_ang": 1.481, "bond_order": 0.84, "charge": -0.2, "angle_from_the_leaving_atom": 92}, {"atoms": "Si3–H15", "group": "H", "length_ang": 1.471, "bond_order": 0.86, "charge": -0.2, "angle_from_the_leaving_atom": 92}], "other_changing_bonds": [{"atoms": "O2–H28", "length_ang": 1.224, "bond_order": 0.4}, {"atoms": "O4–H23", "length_ang": 1.418, "bond_order": 0.24}, {"atoms": "O7–H26", "length_ang": 1.57, "bond_order": 0.17}, {"atoms": "O8–H23", "length_ang": 1.07, "bond_order": 0.58}, {"atoms": "O10–H26", "length_ang": 1.021, "bond_order": 0.66}, {"atoms": "O10–H28", "length_ang": 1.193, "bond_order": 0.43}]}, {"point": "the products' complex", "molecules": "Si₂H₅OF + SiH₄O + H₃O⁺ + 3 H₂O", "free_energy_at_25_C_kJ_per_mol": {"ωB97M-V": 20.9, "PBE0-D3(BJ)": 24.3, "r²SCAN-D4": 26.8, "LC-ωPBE-D3(BJ)": 25.2, "ωB97M-V in C-PCM": 21.9}, "energy_without_thermal_terms_by_ωB97M-V_kJ_per_mol": -42.0, "centre": "Si3", "centre's_charge": 1.43, "centre's_neighbours": [{"atoms": "Si3–O4", "group": "OH(Si), which leaves", "length_ang": 3.067, "bond_order": 0.04, "charge": -0.86, "hydrogen_bonds_accepted": 1}, {"atoms": "Si3–O2", "group": "O(Si)", "length_ang": 1.638, "bond_order": 0.74, "charge": -1.0, "hydrogen_bonds_accepted": 1}, {"atoms": "Si3–F6", "group": "F", "length_ang": 1.626, "bond_order": 0.61, "charge": -0.59, "hydrogen_bonds_accepted": 0}, {"atoms": "Si3–H14", "group": "H", "length_ang": 1.47, "bond_order": 0.88, "charge": -0.18}, {"atoms": "Si3–H15", "group": "H", "length_ang": 1.467, "bond_order": 0.89, "charge": -0.18}], "imaginary_modes_counted_as_real_per_cm": ["5i"]}], "barrier": {"at_25_C_kJ_per_mol": {"ωB97M-V": 65.6, "PBE0-D3(BJ)": 65.1, "r²SCAN-D4": 62.9, "LC-ωPBE-D3(BJ)": 66.4, "ωB97M-V in C-PCM": 75.1}, "range_over_the_methods_kJ_per_mol": 12.2, "that_range_as_percent_of_ωB97M-V's_barrier": 19, "by_ωB97M-V_it_runs": "from the separate reactants to saddle 1", "its_parts_by_ωB97M-V_kJ_per_mol": {"energy_in_a_vacuum": -21.9, "the_continuum": 19.6, "zero_point_energy": 10.1, "thermal_enthalpy": -2.2, "minus_T_times_entropy": 60.1}, "the_same_rise_by_the_structures'_B3LYP-D4_kJ_per_mol": 68.0}, "rates": [{"celsius": 25, "barrier_by_ωB97M-V_kJ_per_mol": 65.6, "log10_of_the_rate_per_second_with_1_mol_per_L_of_etchant_with_its_parts_together": {"ωB97M-V": 1.3, "PBE0-D3(BJ)": 1.4, "r²SCAN-D4": 1.8, "LC-ωPBE-D3(BJ)": 1.2, "ωB97M-V in C-PCM": -0.4}}, {"celsius": 80, "barrier_by_ωB97M-V_kJ_per_mol": 76.7, "log10_of_the_rate_per_second_with_1_mol_per_L_of_etchant_with_its_parts_together": {"ωB97M-V": 1.5, "PBE0-D3(BJ)": 1.6, "r²SCAN-D4": 1.9, "LC-ωPBE-D3(BJ)": 1.4, "ωB97M-V in C-PCM": 0.1}}], "net_reaction": {"about": "That bond's reaction with the neutral reagent, between separate molecules in the continuum with no explicit water, each at 1 mol/L but for water, which is pure. Against eight measured equilibria, ωB97M-V's net reactions are 28 kJ/mol (109%) too favourable for the four in which HF replaces a borate's OH, and 6 (47%) off on average for the rest. Against the NBS tables (Wagman et al., J. Phys. Chem. Ref. Data 11, Suppl. 2, 1982), ωB97M-V in SMD hydrates a lone HF 14 kJ/mol (43%) too weakly, and a water 4 kJ/mol (16%) too strongly, which by itself makes the side with HF too high.", "smiles": "F + [SiH3]O[SiH2]O[SiH3] >> F[SiH2]O[SiH3] + O[SiH3]", "free_energy_at_25_C_kJ_per_mol": {"ωB97M-V": -27.2, "PBE0-D3(BJ)": -24.4, "r²SCAN-D4": -29.2, "LC-ωPBE-D3(BJ)": -23.3, "CCSD(T)": -25.1, "ωB97M-V in C-PCM": -24.3}, "energy_without_thermal_terms_by_ωB97M-V_kJ_per_mol": -23.5}, "other_saddles_or_held_points": {"about": "These are the structures' own B3LYP-D4 energies, with no thermal terms, above the reactants' complex. None is on the paths above.", "list": [{"between": ["the reactants' complex", "the products' complex"], "is_a_saddle": true, "energy_kJ_per_mol": 67.0, "changing_bonds_ang": ["Si–F 2.26", "O–H 1.34", "F–H 1.11", "O–H 1.24", "O–H 1.10"]}]}, "starts_in_the_search": 9915, "series": ["Si–OSiH₃, with OSiH₃ or H on the centre, in which what changes is the number of H groups on the centre", "SiH₂(OSiH₃)–OSiH₃ with each etchant"], "structures_ang": {"the separate cluster": ["Si 0.548 -2.071 0.782", "O 0.091 -0.633 1.444", "Si -0.015 0.991 1.271", "O 0.068 1.395 -0.311", "Si -0.510 1.224 -1.845", "H 1.959 -2.357 1.134", "H 0.407 -2.004 -0.694", "H -0.331 -3.131 1.326", "H 1.122 1.634 1.957", "H -1.312 1.419 1.835", "H 0.535 0.589 -2.682", "H -1.727 0.377 -1.837", "H -0.835 2.566 -2.381"], "the reactants' complex": ["Si 3.322 1.451 0.801", "O 1.800 0.785 1.019", "Si 1.168 -0.581 1.713", "O 0.477 -1.483 0.523", "Si 0.963 -2.279 -0.863", "F -0.544 0.662 -2.541", "O -2.249 1.633 0.869", "O -2.331 -1.050 0.468", "O -2.482 -0.643 -2.171", "O -0.166 2.036 -0.432", "H 4.322 0.359 0.822", "H 3.584 2.417 1.890", "H 3.304 2.134 -0.510", "H 0.095 -0.189 2.639", "H 2.268 -1.329 2.354", "H 1.819 -1.379 -1.668", "H -0.261 -2.649 -1.600", "H 1.725 -3.488 -0.475", "H -1.438 0.072 -2.387", "H -0.278 1.506 -1.285", "H -2.145 1.868 1.805", "H -2.361 0.648 0.845", "H -1.412 -1.361 0.604", "H -2.905 -1.683 0.927", "H -3.283 -0.133 -2.376", "H -2.517 -0.840 -1.192", "H 0.580 1.622 0.076", "H -1.054 1.895 0.145"], "saddle 1": ["Si -0.624 0.913 2.229", "O -0.236 -0.275 1.132", "Si 1.179 -0.668 0.342", "O 1.721 0.944 -0.015", "Si 3.101 1.764 0.415", "F 0.654 -2.689 0.722", "O 0.036 2.193 -1.556", "O -1.571 0.594 -2.501", "O -2.324 -1.121 -0.526", "O -1.230 -3.505 -0.428", "H 0.475 1.060 3.211", "H -1.870 0.486 2.903", "H -0.847 2.201 1.532", "H 2.310 -1.091 1.183", "H 0.964 -1.124 -1.036", "H 2.963 3.143 -0.105", "H 4.293 1.113 -0.179", "H 3.239 1.785 1.891", "H -1.721 -4.145 0.117", "H 0.709 1.717 -0.959", "H -0.677 1.468 -1.967", "H -1.723 -0.785 0.177", "H -0.298 -3.138 0.153", "H -1.152 0.072 -3.204", "H -3.227 -0.988 -0.196", "H -1.880 -0.060 -1.819", "H -0.453 2.819 -0.992", "H -1.809 -2.686 -0.525"], "intermediate 1": ["Si 1.334 1.314 -1.831", "O 0.862 0.450 -0.494", "Si 0.363 0.917 1.046", "O 1.075 -0.572 1.821", "Si 2.624 -0.741 2.399", "F -0.408 2.413 0.347", "O -0.285 -2.574 1.397", "O -0.595 -1.834 -1.057", "O -2.575 2.068 -0.910", "O -2.673 -0.210 -1.848", "H 0.159 1.827 -2.574", "H 2.207 2.442 -1.430", "H 2.086 0.376 -2.696", "H 1.271 1.806 1.802", "H -0.985 0.478 1.453", "H 2.838 -2.180 2.678", "H 3.605 -0.269 1.392", "H 2.796 0.045 3.645", "H -1.715 2.230 -0.396", "H -1.119 -2.550 1.899", "H -0.508 -2.439 0.411", "H 0.316 -1.697 1.657", "H -0.270 -2.430 -1.751", "H 0.072 -1.110 -0.977", "H -3.316 2.167 -0.286", "H -2.588 1.056 -1.307", "H -1.942 -0.821 -1.574", "H -2.628 -0.163 -2.817"], "saddle 2": ["Si 2.487 0.333 2.559", "O 1.714 0.726 1.137", "Si 1.385 -0.417 -0.263", "O -0.048 -0.962 0.433", "Si -0.829 -2.425 0.405", "F 1.114 -1.486 -1.701", "O -1.733 1.244 0.428", "O -0.733 -0.787 -3.296", "O -2.369 0.663 -2.168", "O 0.343 2.734 0.949", "H 1.960 -0.947 3.088", "H 3.945 0.200 2.327", "H 2.225 1.431 3.519", "H 2.607 -1.192 0.032", "H 1.272 0.747 -1.162", "H 0.150 -3.531 0.531", "H -1.609 -2.587 -0.844", "H -1.754 -2.435 1.561", "H -3.232 0.218 -2.148", "H -2.160 0.894 -1.224", "H -1.240 0.412 0.619", "H -2.491 1.256 1.035", "H 0.018 -1.073 -2.680", "H -0.338 -0.278 -4.027", "H -1.441 -0.145 -2.765", "H -0.572 2.331 0.792", "H 0.308 3.228 1.788", "H 1.019 1.846 1.074"], "intermediate 2": ["Si -0.957 3.520 0.867", "O -0.675 1.971 0.337", "Si -1.019 -0.179 1.336", "O 0.623 -0.295 1.121", "Si 1.901 0.749 1.404", "F -1.325 -1.667 2.004", "O 0.035 1.485 -2.144", "O -0.505 -3.996 0.507", "O 0.073 -1.288 -2.712", "O 1.076 -2.343 -0.587", "H 0.278 4.335 0.762", "H -1.373 3.406 2.281", "H -2.030 4.158 0.065", "H -1.783 -0.291 0.092", "H -1.435 0.716 2.419", "H 1.515 1.735 2.436", "H 3.018 -0.093 1.888", "H 2.290 1.421 0.148", "H 0.442 -3.080 -0.216", "H 0.057 0.522 -2.340", "H 0.944 1.790 -2.289", "H -0.409 1.814 -0.623", "H -0.969 -3.396 1.123", "H -1.197 -4.347 -0.078", "H -0.836 -1.590 -2.879", "H 0.561 -1.483 -3.530", "H 0.684 -1.983 -1.461", "H 1.017 -1.591 0.067"], "saddle 3": ["Si 1.628 -0.339 3.258", "O 0.964 0.274 1.853", "Si 0.699 -0.646 0.246", "O 0.449 -1.539 -1.300", "Si 0.869 -3.107 -1.657", "F -0.917 -0.722 0.593", "O -1.018 3.081 -0.434", "O -0.942 -0.263 -2.917", "O -2.489 0.833 -1.190", "O 0.113 2.537 1.832", "H 0.896 -1.560 3.670", "H 3.055 -0.670 3.042", "H 1.496 0.716 4.289", "H 1.554 -1.730 0.782", "H 1.109 0.570 -0.475", "H 0.263 -4.042 -0.679", "H 2.344 -3.266 -1.627", "H 0.360 -3.396 -3.017", "H -3.448 0.873 -1.335", "H -2.349 0.243 -0.425", "H -1.564 2.325 -0.749", "H -0.351 3.221 -1.124", "H -0.308 -0.819 -2.258", "H -0.405 0.415 -3.366", "H -1.627 0.217 -2.322", "H -0.334 2.741 0.938", "H -0.570 2.637 2.517", "H 0.524 1.417 1.854"], "the products' complex": ["Si 0.139 -0.147 -3.435", "O 0.452 0.628 -1.991", "Si 1.627 0.793 -0.861", "O -0.125 -1.256 0.602", "Si -0.152 -2.737 -0.159", "F 2.701 1.857 -1.457", "O -1.864 2.064 -1.032", "O 1.152 -0.597 2.855", "O -0.765 1.409 3.091", "O -1.964 0.526 1.017", "H 0.885 -1.426 -3.462", "H 0.571 0.726 -4.549", "H -1.319 -0.384 -3.495", "H 2.376 -0.458 -0.671", "H 1.068 1.413 0.345", "H -0.989 -2.547 -1.362", "H -0.742 -3.773 0.724", "H 1.222 -3.138 -0.542", "H -1.315 -0.218 0.780", "H 0.399 -1.122 1.440", "H -1.062 1.729 -1.479", "H -1.678 2.996 -0.834", "H 2.081 -0.341 2.726", "H 1.164 -1.238 3.584", "H -0.003 0.783 3.097", "H -0.375 2.292 2.994", "H -1.535 0.974 1.843", "H -1.947 1.190 0.234"]}, "run_times": ["search by a learned potential (OrbMol-v2) plus a model of solvation (28 atoms): 793 s on 32 vCPUs (Intel Xeon).", "convergence of saddles, with the descents to their ends, by B3LYP-D4 in C-PCM water, in PySCF, 4 runs (28 atoms): 217 to 770 s each on 8 vCPUs (AMD EPYC, Intel Xeon).", "relaxation of the lowest candidates by B3LYP-D4 in C-PCM water, in PySCF, 4 runs (28 atoms): 353 to 518 s each on 8 vCPUs (AMD EPYC, Intel Xeon).", "vibrations by B3LYP-D4 in C-PCM water, in PySCF, 7 runs (28 atoms): 738 to 995 s each on 16 vCPUs (AMD EPYC, Intel Xeon).", "search by a learned potential (OrbMol-v2) plus a model of solvation, 2 runs (13 to 15 atoms): 119 to 392 s each on 16 vCPUs (AMD EPYC).", "relaxation of the lowest candidates by B3LYP-D4 in C-PCM water, in PySCF, 5 runs (2 to 15 atoms): 12 to 205 s each on 4 vCPUs (AMD EPYC, Intel Xeon).", "vibrations by B3LYP-D4 in C-PCM water, in PySCF, 5 runs (2 to 15 atoms): 7 to 311 s each on 4 vCPUs (AMD EPYC, Intel Xeon).", "search by a learned potential (OrbMol-v2) plus a model of solvation, 3 runs (2 to 9 atoms): 11 to 202 s each on 4 vCPUs (AMD EPYC).", "def2-TZVPD single points in PySCF, in four functionals in SMD water, and in ωB97M-V also in C-PCM and a vacuum, 12 runs (2 to 28 atoms): 11 to 989 s each on 4 vCPUs (AMD EPYC)."]}